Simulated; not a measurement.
{"formula": "SrBi4Ti4O15", "space_group": "Cmc2_1", "property": "Bader charges", "method": {"name": "r²SCAN, with Bader's analysis of the density", "program": "our DFT code", "known_error": "In our tests on over 100 crystals, our DFT code's and VASP's mean charges of an element differed by 0.01 e in the median, and by about 0.3 e at most, in perchlorates, where our DFT code's match a calculation with all the electrons."}, "notes": ["Sites are numbered by element in the order of the structure's list, and are given only where an element's atoms differ by 0.05 e or more.", "A Bader charge is not an oxidation state: in a salt it's usually smaller, and in an alloy it also counts how the atoms share the space.", "Our own script averages the atoms' charges, and gives any maximum of the density on a bond between two like atoms of a non-metal or metalloid to those atoms.", "The values leave out spin–orbit coupling.", "The remaining notes are on the crystal's structure and ground state.", "With spin–orbit coupling a gap in r²SCAN is usually too narrow, so it needn't be nearer the real one than the gap without."], "caution": "The crystal's structure or ground state is in some doubt; see the notes after the results.", "values": {"mean_charges_e": {"Sr": 1.62, "Bi": 1.99, "Ti": 2.31, "O": -1.26}, "charges_of_unlike_sites_e": {"O1": -1.32, "O2": -1.27, "O3": -1.28, "O4": -1.29, "O5": -1.27, "O6": -1.25, "O7": -1.17, "O8": -1.23}, "mean_basin_volumes_Å3": {"Sr": 15.0, "Bi": 18.0, "Ti": 7.0, "O": 12.8}}, "structure": {"cell": {"a": 40.734, "b": 5.464, "c": 5.511}, "sites": [["Sr", "4a", 0, 0.2446, -0.0098], ["Bi", "8b", 0.1019, 0.2465, 0.0404], ["Bi", "8b", 0.2189, 0.2747, 0.0687], ["Ti", "8b", 0.0478, 0.2504, 0.4886], ["Ti", "8b", 0.1509, 0.2495, 0.4901], ["O", "4a", 0, 0.2964, 0.458], ["O", "8b", 0.0428, 0.0215, 0.728], ["O", "8b", 0.0531, 0.4721, 0.1809], ["O", "8b", 0.0955, 0.1912, 0.441], ["O", "8b", 0.1371, 0.4832, 0.7332], ["O", "8b", 0.1473, 0.0363, 0.1839], ["O", "8b", 0.1934, 0.3081, 0.4766], ["O", "8b", 0.2499, 0.013, 0.2857]], "relaxed_in": "r²SCAN", "starting_structure": "a calculated one from the Materials Project"}, "ground_state": {"method": "r²SCAN", "program": "our DFT code", "energy_above_hull_meV_per_atom": 3, "magnetic_order": "none"}, "notes_on_the_results": {"notes": ["The remaining notes are on the crystal's structure and ground state.", "The ground state's band edges weren't searched for again with spin–orbit coupling, so its gap with that may be too wide.", "Without spin–orbit coupling, a wide gap in r²SCAN of an oxide of Bi is typically within about 10% of the measured edge of absorption."]}, "run_times": {"this_property": ["Our DFT code, r²SCAN single point with Bader charges (48 atoms, 100 k-points): 65 s on 16 vCPUs (Intel Xeon)."]}}